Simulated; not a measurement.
{"property": "capture of carriers at a defect's level", "host": "monoclinic HfO₂", "formula": "HfO2", "space_group": "P2_1/c", "defect": "Ca on a site of Hf next to an interstitial Cu", "symbol": "Ca_Hf–Cu_i", "level": "(+2/+1)", "series": ["Capture at the levels of Ca_Hf–Cu_i in monoclinic HfO₂", "Capture at the (+2/+1) level of Ca_Hf in monoclinic HfO₂, alone and with a neighbouring defect", "Capture at the (+2/+1) level of Cu_i in monoclinic HfO₂, alone and with a neighbouring defect"], "method": "Every value is calculated by DFT, and not measured, in our plane-wave PAW DFT code. Each is under its method's name: the screened hybrid HSE06; DD-r²SCAN, which is r²SCAN with a share of 1/ε∞ = 0.22 of unscreened exact exchange; the middle-range hybrid HISS; or plain r²SCAN, whose gap is too narrow. The cell has 144 sites, on r²SCAN's lattice, with one mean-value k-point and smooth cutoffs centred on 510 eV (HSE06 and HISS) and 540 eV (DD-r²SCAN and r²SCAN). Each charge's start came from a search of many sites, shapes and spins in r²SCAN and HSE06, on an earlier build. HSE06 relaxed those starts. To find two states that a downhill path joins, one charge's structure is then given the other charge and relaxed. Each method relaxed both states at those spins, and followed each along the line through the minima, with closed shells kept unpolarised. Lower electronic states were searched for at both minima's structures, and not at the other points. The points take a looser SCF tolerance than the default, which moved a test's energy by under 0.2 meV. Where the carrier leaves its orbital on the defect, the difference of the two curves is extended as a straight line. Levels have Kumagai and Oba's correction (Phys. Rev. B 89, 195205), and count from that method's own band edges. The ions beyond the cell are added, as a second vibration that a point charge displaces, to the relaxation energies, Huang–Rhys factors, light, barriers and cross-sections. Cross-sections follow Alkauskas, Yan and Van de Walle (Phys. Rev. B 90, 075202), on each method's anharmonic curves. All take HSE06's electron–phonon coupling with the bands within 26 meV of the edge, uncorrected for the cell's charge, and a point charge's Sommerfeld factor at HSE06's harmonic mean mass. That analysis is by our own code. There is no spin–orbit coupling, dispersion term, vibrational entropy or narrowing of the gap by vibrations.", "lab_check": {"result": "This kind missed most of the marks that were set before it was compared with measurements. Only its levels passed. The figures are HSE06's, mostly for Si, Ge and GaN, and no gate oxide or silicon nitride was checked.", "levels": "Passed in HSE06 and DD-r²SCAN, and missed in the other two. 55 of 57 were found, and missed by 0.13 eV on average (10% of the gap), and by up to 0.67. DD-r²SCAN's missed by 0.13, HISS's by 0.18 and r²SCAN's by 0.28. Differences within a host missed by 0.14 eV, which is 90% of their mean size, though those over 0.2 eV had the right sign in 93% of pairs. The only three in oxides (Ga₂O₃ and ZnO) were all about 0.4 eV too shallow (34 to 71% of their depth). HSE06's gaps of GaN and AlN are 8% too narrow, and the other hybrids' 5 to 16% too wide. Oxides' gaps may be further off.", "relaxation_energies": "Missed. 20 were too large by 0.17 eV on average (53% of the measured mean), as an offset and not a factor, and the other hybrids' were larger still. In GaN about 0.07 eV of that comes from how the measured ones are defined. Changes within a host were good to 28%, and those over 0.1 eV had the right sign in 96% of pairs. Ten phonon energies were 37% too low, largely as they leave out the ions beyond the cell.", "light": "Missed. All 16 energies were too low, by 0.45 eV on average (17%; DD-r²SCAN's missed by 12% and HISS's by 11%) and by up to 1.3 in ZnO, though changes over 0.2 eV within a host all had the right sign. Ten widths in GaN were within 11% on average, but their order was unreliable.", "cross_sections": "Missed badly. 30 of 44 got a value. The 16 that release under three times their relaxation energy were off by a median factor of 10, and by up to 10⁵. The other 14 were off by a median factor of about 6,000, and by up to 10¹⁰ or more, nearly all too low, as were all 7 at attractive centres.", "barriers": "Missed. The cross-sections' own had a value for only 11, which missed by 0.02 eV on average, or as much as their size. Of the 16 classical barriers on the curves, 8 were under 0.1 eV, and the rest were 0.12 to 2.3 eV. So a high barrier or a small cross-section here doesn't show that the real capture is slow."}, "known_error": "A random sample, of 69 levels of 25 defects, was repeated in HSE06 in a cell about twice as large, at one k-point. In gaps over 2 eV the levels moved by 0.3% of the gap on average, the relaxation energies by 1.5% of their mean and the barriers by 5% of theirs. In narrower gaps those were 1.3%, 7% and 27%, the last mostly in a few cases. Cross-sections typically moved under twofold, but at worst by over 10⁵ (in Ge). By the later, fuller set of those repeats, about one in nine distances between the minima, and one in seven Huang–Rhys factors, moved by 10% or more. Searching 26 crossings in all coordinates changed their barriers by about 20% of their mean, and lowered 5 by over 0.1 eV. In a small cell, VASP's HSE06 repeated 172 sums of the two relaxation energies to 0.3% of their mean in the wider gaps, and to 0.5% in the narrower. In one more it ended in another electronic state, and was 55% higher. A barrier that rests on an extended curve is rough. Searching 61 defects again, with three times the random moves, found a lower state at 7 of their 183 stable charges (4%).", "definitions": "Q is the mass-weighted distance along the straight line from the higher charge's minimum (x = 0) to the lower's (x = 1). A charge's relaxation energy is its energy at the other's structure above its own minimum. Its phonon energy is from the cell's curvature along Q about that minimum, and its Huang–Rhys factor counts the phonons in its relaxation. A barrier on the curves is the least classical energy at which the two states meet, with the carrier at its band's edge. Tunnelling or a crossing off the line can make a real activation energy far lower, and a repulsive centre's field adds to it. Marcus's is (released − λ)²/4λ, for the mean relaxation energy λ, where the two are within twofold. A capture is inverted if it releases more than the final charge's relaxation energy. Light's energies are vertical ones, between the level and that band's edge. They're given where they lie in the gap and both charges keep the carrier on the defect, and don't show that it glows. A width is at half height, for a Gaussian. It takes one vibration along the line for all those in the cell, and so is narrower than they would give wherever soft and stiff ones both take part. A cross-section is for direct capture by many phonons alone, into one final structure, and is the coefficient over √(3kT/m), with the density-of-states mass. It leaves out capture through excited or hydrogen-like states, other vibrations, Auger capture and light, so a real one can be far larger. The carrier is taken to be in its band, though many oxides trap holes by themselves. A host's atom between the sites, with an empty site beside it, has sometimes just swung aside by about 1 Å, with its bonds whole. A small v is a vacancy.", "notes_with_values_in_HSE06_unless_they_name_another_method": ["In this host HSE06 traps a hole with no defect, about 0.11 eV from its band's edge. So a defect binds one only by as much as its level is deeper than that.", "Some of these results are doubtful; see the notes after them."], "band_gap_eV": {"HSE06": 5.72, "DD-r²SCAN": 6.58, "HISS": 6.58, "r²SCAN": 4.59}, "level_above_valence_band_eV": {"HSE06": 0.33, "DD-r²SCAN": 0.75, "HISS": 0.77}, "distance_between_the_minima_u½Å": {"HSE06": 3.4, "DD-r²SCAN": 3.62, "HISS": 3.8}, "longest_move_of_an_atom_Å": {"HSE06": 0.31, "DD-r²SCAN": 0.3, "HISS": 0.25}, "part_of_each_relaxation_energy_from_ions_beyond_the_cell_eV": 0.28, "states": [{"charge": 2, "net_spin_μB": 1, "structure_in_HSE06": "One Ca lies 0.36 Å from a 7-fold site of Hf, with 7 O at 2.18 to 2.38 Å and 1 Cu at 2.55 Å. One Cu lies between the sites, with 4 O at 1.80 to 1.83 Å, 1 Ca at 2.55 Å and 1 Hf at 2.61 Å. Those two atoms are 2.55 Å apart.", "relaxation_is_a_rough_one_from_an_extended_curve_in": "HSE06, DD-r²SCAN and HISS", "relaxation_energy_eV": {"HSE06": 1.19, "DD-r²SCAN": 1.3, "HISS": 1.37}, "phonon_energy_meV": {"HSE06": 27, "DD-r²SCAN": 26, "HISS": 26}, "Huang_Rhys_factor": {"HSE06": 37.0, "DD-r²SCAN": 42.0, "HISS": 46.0}}, {"charge": 1, "net_spin_μB": 0, "structure_in_HSE06": "One Ca lies 0.34 Å from a 7-fold site of Hf, with 7 O at 2.18 to 2.39 Å and 1 Cu at 2.56 Å. One Cu lies between the sites, with 4 O at 1.80 to 1.82 Å, 1 Ca at 2.56 Å and 1 Hf at 2.60 Å. Those two atoms are 2.56 Å apart.", "relaxation_energy_eV": {"HSE06": 1.53, "DD-r²SCAN": 1.51, "HISS": 1.54}, "phonon_energy_meV": {"HSE06": 29, "DD-r²SCAN": 28, "HISS": 28}, "Huang_Rhys_factor": {"HSE06": 47.0, "DD-r²SCAN": 47.0, "HISS": 48.0}}], "electron_capture": {"reaction": "Ca_Hf–Cu_i(+2) + e⁻ → Ca_Hf–Cu_i(+1)", "centre": "attractive", "energy_released_eV": {"HSE06": 5.39, "DD-r²SCAN": 5.83, "HISS": 5.81}, "barrier_rests_on_an_extended_curve_in": "HSE06, DD-r²SCAN and HISS", "barrier_on_the_curves_eV": {"HSE06": "over 1.4", "DD-r²SCAN": "over 2.5", "HISS": "over 2.5"}, "Marcus's_barrier_eV": {"HSE06": "over 2.5", "DD-r²SCAN": "over 2.5", "HISS": "over 2.5"}, "emitted_light_eV": {"HSE06": 3.86, "DD-r²SCAN": 4.32, "HISS": 4.27}, "its_width_at_0_K_eV": {"HSE06": 0.62, "DD-r²SCAN": 0.58, "HISS": 0.56}, "doubts_on_the_cross_section": "An attractive centre often captures much faster through its hydrogen-like states.", "direct_multiphonon_cross_section_at_300_K_cm²": {"DD-r²SCAN": "under 1e-24", "HISS": "under 1e-24"}, "in_HSE06": {"coupling_eV_per_u½Å": 0.0094, "coupling_taken_at": "Ca_Hf–Cu_i(+2)", "Sommerfeld_factor_at_300_K": 21.0}}, "hole_capture": {"reaction": "Ca_Hf–Cu_i(+1) + h⁺ → Ca_Hf–Cu_i(+2)", "centre": "repulsive", "energy_released_eV": {"HSE06": 0.33, "DD-r²SCAN": 0.75, "HISS": 0.77}, "barrier_rests_on_an_extended_curve_in": "HSE06, DD-r²SCAN and HISS", "barrier_on_the_curves_eV": {"DD-r²SCAN": 0.06, "HISS": 0.08}, "Marcus's_barrier_eV": {"HSE06": 0.19, "DD-r²SCAN": 0.08, "HISS": 0.08}, "absorbed_light_that_frees_the_carrier_eV": {"HSE06": 1.86, "DD-r²SCAN": 2.26, "HISS": 2.31}, "direct_multiphonon_cross_section_at_300_K_cm²": {"HSE06": 4e-19, "DD-r²SCAN": 2.3e-17, "HISS": 1.6e-17}, "its_range_among_the_hybrids_in_decades": 1.8, "in_HSE06": {"coupling_eV_per_u½Å": 0.062, "coupling_taken_at": "Ca_Hf–Cu_i(+2)", "Sommerfeld_factor_at_300_K": 0.0014, "coefficient_at_300_K_cm³_per_s": 2.6e-12, "cross_section_cm²": {"150 K": 2.4e-21, "450 K": 4.2e-18}, "its_activation_energy_near_300_K_eV": 0.17}}, "agreement_between_methods": {"the_level_lies": {"in the gap's lower half": "HSE06, DD-r²SCAN and HISS"}, "the_lower_barrier_on_the_curves_is": {"the hole's": "DD-r²SCAN and HISS"}, "the_electron's_capture_is": {"inverted": "HSE06, DD-r²SCAN and HISS"}, "the_hole's_capture_is": {"not inverted": "HSE06, DD-r²SCAN and HISS"}, "range_of_λ_among_the_hybrids_as_percent_of_its_mean": 7}, "atoms_in_HSE06": {"orbital_that_takes_the_carrier": "By Löwdin's projections at x = 0.5 and one k-point, which can make like atoms differ, it has 41% on O8 (mostly p) and 34% on O11 (mostly p), and 12% on the half of the atoms that is furthest from the defect.", "bonds_and_near_distances_that_change_most_Å_from_+2_to_+1": ["O8–O11 2.30 → 2.73", "O8–Ca1 2.372 → 2.242", "Hf3–O8 2.099 → 1.991", "Hf2–O12 2.117 → 2.214", "Hf3–O13 2.178 → 2.271", "O11–Hf4 2.122 → 2.043", "O11–Hf5 2.122 → 2.045"], "columns": "atom | place at x = 0, in Å from the defect's middle | move to x = 1, in Å | moments at x = 0 and 1, in μB | Bader charges likewise", "nearest_atoms": ["Ca1 | -0.97 -0.08 0.82 | 0.01 -0.02 -0.01 | 0.02 0.00 | 1.56 1.55", "Cu1 | 0.97 0.08 -0.82 | -0.01 0.01 -0.04 | 0.00 0.00 | 1.26 1.26", "O1 | 0.57 -1.52 -0.11 | 0.01 0.00 -0.05 | 0.01 0.00 | -1.20 -1.20", "O2 | 1.13 0.87 0.79 | 0.01 0.01 -0.05 | 0.01 0.00 | -1.22 -1.22", "O3 | 1.43 1.65 -1.62 | 0.01 0.01 -0.03 | 0.00 0.00 | -1.23 -1.23", "O4 | 0.96 -0.68 -2.48 | 0.00 0.00 -0.03 | 0.00 0.00 | -1.23 -1.23", "O5 | -2.42 -1.38 1.78 | -0.03 0.02 -0.01 | 0.00 0.00 | -1.40 -1.40", "O6 | -1.93 1.54 1.94 | 0.00 0.00 -0.01 | 0.00 0.00 | -1.39 -1.39", "O7 | -1.38 1.42 -0.83 | 0.00 0.00 -0.01 | 0.00 0.00 | -1.40 -1.41", "O8 | 0.07 -0.81 2.82 | 0.01 0.00 -0.15 | 0.51 0.00 | -1.04 -1.35", "O9 | -1.88 -1.24 -1.05 | 0.00 0.00 -0.01 | 0.00 0.00 | -1.40 -1.40", "Hf1 | 2.91 0.33 -2.55 | 0.01 0.00 -0.01 | 0.00 0.00 | 2.73 2.72", "O10 | 3.33 -1.13 -1.03 | 0.00 0.00 0.00 | 0.00 0.00 | -1.41 -1.41", "Hf2 | -1.22 -2.37 3.26 | 0.08 0.09 0.02 | -0.01 0.00 | 2.77 2.76", "Hf3 | 1.85 0.31 2.84 | -0.09 -0.06 -0.03 | 0.01 0.00 | 2.78 2.77", "O11 | -0.27 -1.48 4.99 | -0.13 -0.18 0.22 | 0.40 0.00 | -1.11 -1.36", "Hf4 | -1.57 -0.05 5.87 | 0.03 -0.05 0.01 | 0.00 0.00 | 2.79 2.77", "O12 | -2.20 -3.82 4.44 | 0.00 -0.01 -0.01 | 0.00 0.00 | -1.40 -1.41", "O13 | 2.92 1.35 4.42 | -0.01 0.00 0.00 | 0.00 0.00 | -1.40 -1.41", "Hf5 | 1.42 -2.71 5.39 | -0.06 0.01 0.03 | 0.01 0.00 | 2.78 2.77", "O14 | -0.74 -0.80 7.67 | -0.05 0.09 0.11 | 0.02 0.00 | -1.35 -1.35"]}, "curves_in_HSE06": {"columns": "x | Q in u½Å | the cell's energy in eV above its own minimum, of Ca_Hf–Cu_i(+2) | of Ca_Hf–Cu_i(+1). Brackets mark a point that the curve leaves out, as one charge's electrons are changing their state there or before it, and a dash one that wasn't obtained.", "points": ["-1.38 | -4.68 | (1.568) | –", "-1.06 | -3.59 | 1.433 | (4.868)", "-0.73 | -2.48 | 0.628 | (3.678)", "-0.39 | -1.34 | 0.170 | 2.484", "0.00 | 0.00 | 0.000 | 1.247", "0.25 | 0.85 | 0.058 | 0.686", "0.50 | 1.70 | 0.213 | 0.299", "0.75 | 2.55 | (0.408) | 0.073", "1.00 | 3.40 | (0.511) | 0.000", "1.34 | 4.57 | (0.660) | 0.134", "1.73 | 5.88 | (1.098) | 0.593", "2.13 | 7.23 | (1.871) | 1.395", "2.55 | 8.67 | – | 2.597"]}, "host_crystal": {"primitive_cell_Å": ["5.1136 0.0000 -0.0068", "0.0000 5.1816 0.0000", "-0.8647 0.0000 5.2237"], "supercell_matrix": [[-1, 2, -1], [1, 2, 1], [2, -1, -1]], "nearest_image_Å": 12.4, "means_over_directions_in_r²SCAN": {"optical_permittivity": 4.55, "static_permittivity": 17.6, "mean_longitudinal_optical_phonon_meV": 83}, "masses_of_one_band_and_valley_in_HSE06": {"electron": {"density_of_states": 1.6, "harmonic_mean": 1.3}, "hole": {"density_of_states": 3.1, "harmonic_mean": 2.7}}}, "notes_on_the_results": {"notes_with_values_in_HSE06_unless_they_name_another_method": ["In r²SCAN a carrier spread over the cell on relaxing, so there are no values.", "With no defect, this host traps two holes in HSE06 as an O–O bond, and this level is little deeper than that, if at all. "]}, "run_times": ["HSE06 relaxation and search for lower electronic states in our DFT code, 3 runs (145 atoms): 33 to 39 s each on one H100.", "HSE06 in our DFT code: both charges' relaxations, the points of both curves, and the searches for lower electronic states (145 atoms): 355 s on one H100.", "HSE06 relaxation of the perfect supercell, and band edges in the primitive cell, in our DFT code (144 atoms): 19 s on one H200.", "HSE06 electron–phonon couplings with the band edges in our DFT code (145 atoms): 120 s on one H100.", "DD-r²SCAN in our DFT code: both charges' relaxations, the points of both curves, and the searches for lower electronic states (145 atoms): 411 s on one H100.", "DD-r²SCAN relaxation of the perfect supercell, and band edges in the primitive cell, in our DFT code (144 atoms): 17 s on one H200.", "HISS in our DFT code: both charges' relaxations, the points of both curves, and the searches for lower electronic states (145 atoms): 399 s on one H100.", "HISS relaxation of the perfect supercell, and band edges in the primitive cell, in our DFT code (144 atoms): 49 s on one H200.", "r²SCAN in our DFT code: both charges' relaxations, the points of both curves, and the searches for lower electronic states (145 atoms): 1,263 s on 32 vCPUs (AMD EPYC 9755).", "r²SCAN relaxation of the perfect supercell, and band edges in the primitive cell, in our DFT code (144 atoms): 20 s on 32 vCPUs (AMD EPYC)."]}